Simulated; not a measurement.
{"formula": "BaAu2GeS4", "space_group": "I222", "property": "refractive index and optical absorption", "method": {"name": "r²SCAN+rVV10 by independent particles, moved to HSE06's gap, without excitons, local fields, phonons or spin–orbit coupling", "program": "dft", "known_error": "In our tests on 54 crystals with direct gaps over 1.2 eV, it missed the refractive index measured below the gap by 3% on average, while Abbe numbers were about a quarter too high, and absorption near the edge was often only half the measured."}, "notes": ["If p, d or f levels of Au form a band edge, spin–orbit coupling mixes them, which can brighten a weak or forbidden transition, though not one that parity forbids, and can shrink the spread between polarisations.", "The onsets share the error of HSE06's gap. In our tests on 150 semiconductors to which it gave 1 to 4 eV, HSE06 missed the measured gap by 0.3 eV on average, and was up to about 1 eV too narrow in ionic ones.", "Coordinates of k are in the reciprocal axes of the conventional cell."], "caution": "Some of these results are doubtful; see the notes after them.", "values": {"refractive_index_at_long_wavelengths": 2.53, "electronic_permittivity": 6.43, "refractive_index_at_589_nm": 2.73, "refractive_index_at_589_nm_by_polarisation": {"along a": 2.79, "along b": 2.75, "along c": 2.64}, "birefringence_at_long_wavelengths": 0.141, "birefringence_at_589_nm": 0.15, "abbe_number": null, "onset_of_direct_absorption_at_1_per_μm_eV": 2.79, "onset_above_band_gap_eV": 1.24, "onset_of_direct_absorption_at_10_per_μm_eV": 3.21, "direct_absorption_at_589_nm_per_μm": 0.3, "efficiency_of_an_ideal_solar_cell_0.5_μm_thick_by_direct_absorption_percent": 9.3}, "structure": {"cell": {"a": 6.365, "b": 7.697, "c": 8.048}, "sites": [["Ba", "2a", 0, 0, 0], ["Au", "4j", 0, 0.5, 0.1805], ["Ge", "2c", 0, 0, 0.5], ["S", "8k", 0.1976, 0.1696, 0.6636]], "relaxed_in": "r²SCAN+rVV10", "starting_structure": "a calculated one, made by putting other elements into a structure from the Materials Project or the Crystallography Open Database and relaxing it with the learned potential PET-OMat"}, "ground_state": {"method": "r²SCAN+rVV10", "program": "dft", "energy_above_hull_meV_per_atom": 16, "magnetic_order": "none"}, "notes_on_the_results": {"notes": ["Every transition is moved up by 0.54 eV, which makes the least direct gap 1.70 eV, as in HSE06. The band gap in HSE06 is 1.55 eV, and without phonons nothing is absorbed between the two.", "The transition across r²SCAN+rVV10's least direct gap, at the zone-boundary point k = (0, 0, 1), is weak: its Kane energy 2|p|²/m is 0.15 eV, as a mean over polarisations (0.00 along a, 0.00 along b and 0.46 along c). The first transition at that point whose mean Kane energy is 1 eV or more lies 1.43 eV higher.", "Direct absorption that is under 1 per μm, but can still matter in a thick piece, begins at the least direct gap of 1.70 eV.", "Some polarisation reaches 1 per μm at 2.58 eV, and at 2.87 eV all of them do, a spread of 0.29 eV. By axis, it is first reached at 2.79 eV along a, 2.87 eV along b and 2.58 eV along c.", "Up to 9 eV, the mean ε₂, smoothed by 0.1 eV, has peaks of 7.5 at 4.9 eV and 8.1 at 7.1 eV.", "Light of 589 nm lies above the direct gap, so the index there is the real part of a complex one, which we haven't tested and which can change fast with the wavelength. The mean index rises by 0.1789 from 656 to 486 nm, for an Abbe number of 9.7, which doesn't count, since the crystal absorbs at or near those wavelengths.", "Sunlight (AM1.5G) offers 27.3 mA/cm² above the band gap of 1.55 eV, of which a film 500 nm thick on a mirror, with no reflection at its front, absorbs 8.2 by direct transitions. With only the radiative loss of a perfect absorber with that gap, a film's efficiency would be 9.3%.", "Spin–orbit coupling, which is left out, narrows the band gap by 0.05 eV, but hardly changes the least direct one.", "The remaining notes are on the crystal's structure and ground state.", "The crystal lies 16 meV per atom above another structure of this formula, one built by analogy with a form of BaAu₂SnS₄, in space group C222_1.", "At its size, the gap in r²SCAN+rVV10 is typically 20 to 40% too narrow, by our tests, and can be under half the real one."]}, "run_times": {"this_property": ["HSE06 single point with band energies (8 atoms, 5×5×5 k-mesh, bands at 1 k-point): 22 s on 16 vCPUs (AMD EPYC).", "r²SCAN+rVV10 single point with independent-particle optics (8 atoms, 96 k-points, 48-point k-mesh for the optics, 85 bands, k·p interpolation between the k-points): 37 s on 4 vCPUs (AMD EPYC).", "r²SCAN+rVV10 single point with independent-particle optics (8 atoms, 96 k-points, 1 k-point for the optics, 18 empty bands): 22 s on 4 vCPUs (AMD EPYC).", "Together these used 9.8 vCPU-minutes."]}}